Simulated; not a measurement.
{"material": "amorphous La₅₇Ta₃₇Ba₆ oxide", "family": "optical oxide films and glasses", "design": {"base": "La", "second": "Ta", "second_percent": 37, "third": "Ba", "third_percent": 6, "fourth": null, "fourth_percent": 0}, "nominal_atomic_percent": {"Ba": 2.11, "La": 20.07, "O": 64.79, "Ta": 13.03}, "method": "One cell of this glass, which learned potentials quenched from the melt and DFT then relaxed. One cell's values scatter about the glass's. Springs kept the hot anions from pairing. So fast a quench leaves more disorder than a real glass has, and the composition may really crystallise or unmix. VASP then calculated the cells in r²SCAN+rVV10 at one k-point, without spin. A cell counts as relaxed if no force is over 0.15 eV/Å. A learned potential proposes how the ions follow a strain or a field, and directions in which it slides are pinned. That can leave one cell's modulus a fifth too high. The moduli are Voigt's averages, an upper bound. Neighbours are counted within 1.32 times the cation's usual distance to its three nearest anions, and their means are over the cations. The mean bond length averages each kind of bond's median. The formation energy is from the elements' crystals and molecules, whose runs had their own cutoff and k-meshes, with no correction. The electrons' responses are plain r²SCAN's. The spectrum is of independent electrons on a finer mesh, with the empty bands raised by HSE06's shift. Tauc's line is fitted where α is 30,000 to 200,000 per cm, and no gap is given where it ends well below the cells' lowest transitions. The index is at 633 nm, from ε∞ in a finite field, with that spectrum's dispersion.", "check_against_measurements": {"summary": "Against measurements on dense films and bulk glasses of oxides and oxynitrides, this method's mean error, and its root-mean-square error in a change, were: density 1% low and 5% (45 cases); Young's modulus 18% low and 21% (29 cases); index 1% high and 3% (34 cases); dielectric constant κ 3% low and 37% (76 cases); Tauc gap 13% low and 23% (31 cases, and 1 with no value). Over amorphous materials of all sorts, they were 1% high and 2% for 50 bond lengths, and 1% high and 13% for 53 coordination numbers. No formation energy or thermal conductivity was compared.", "properties": {"density": {"bar": "met", "least_change_taken_as_resolved": "12%"}, "Young's modulus": {"bar": "missed, with an error in a change of 21% (23% among films), against a bar of 11% and 64% for predicting no change", "least_change_taken_as_resolved": "26%"}, "refractive index": {"bar": "missed, with an error in a change of 4.1% among films, against a bar of 3.5% and 19% for predicting no change", "least_change_taken_as_resolved": "7%"}, "dielectric constant κ": {"bar": "missed, with an error in a change of 37% (45% among films), against a bar of 15% and 90% for predicting no change", "least_change_taken_as_resolved": "57%"}, "Tauc gap": {"bar": "missed, with an error in a change of 23%, against a bar of 9% and 39% for predicting no change", "least_change_taken_as_resolved": "26%"}, "mean bond length": {"bar": "missed, with an error in a change of 2.7% among films, against a bar of 2% and 22% for predicting no change", "least_change_taken_as_resolved": "4%"}, "mean coordination number": {"bar": "missed, with an error in a change of 13% (15% among films), against a bar of 10% and 69% for predicting no change", "least_change_taken_as_resolved": "17%"}}}, "known_limit": "In the comparison with measurements, five of nine films with much La or Zr had a calculated κ of 1.6 to 1.8 times the measured one, though two of LaLuO₃ had a third too little. So a rise in κ that comes from adding either may not be real.", "atoms_in_the_cell": {"Ba": 3, "La": 19, "O": 64, "Ta": 13}, "density_g_per_cm3": 7.088, "youngs_modulus_gpa": 89.203, "mean_coordination": 6.629, "mean_bond_length_angstrom": 2.352, "formation_energy_ev_per_atom": -3.496, "bulk_modulus_gpa": 81.799, "shear_modulus_gpa": 33.834, "failures": [], "structure_from_the_learned_potential": {"cubic_cell_side_angstrom": 11.581, "positions_angstrom": {"Ba": [[3.748, 9.652, 4.367], [8.318, 2.44, 2.977], [3.738, 1.727, 8.711]], "La": [[1.001, 8.369, 7.267], [7.72, 3.423, 10.689], [9.744, 6.137, 4.972], [6.183, 6.337, 4.111], [5.195, 7.915, 1.086], [3.62, 9.44, 9.925], [1.182, 6.776, 0.229], [2.213, 11.425, 0.866], [9.315, 2.008, 6.928], [1.113, 4.327, 8.482], [2.497, 5.388, 3.77], [4.157, 3.827, 1.101], [9.685, 6.139, 9.027], [6.582, 4.305, 7.124], [0.143, 3.617, 1.047], [7.977, 9.082, 10.899], [6.255, 8.454, 7.784], [0.36, 0.068, 5.14], [7.67, 9.948, 3.435]], "O": [[4.596, 5.897, 2.362], [7.108, 0.634, 6.866], [2.082, 11.367, 3.231], [5.723, 4.849, 10.845], [8.3, 5.492, 3.039], [1.302, 2.059, 9.442], [0.204, 6.418, 8.108], [9.193, 3.87, 1.011], [10.365, 7.913, 10.77], [10.396, 1.952, 4.725], [2.425, 2.095, 1.635], [0.941, 9.298, 4.796], [6.796, 0.361, 4.067], [0.864, 11.171, 10.291], [4.031, 3.218, 3.407], [8.441, 7.995, 8.463], [8.659, 0.074, 1.876], [1.617, 4.309, 5.991], [4.554, 5.28, 5.531], [1.362, 8.524, 10.03], [5.157, 10.91, 8.442], [1.592, 2.086, 4.444], [9.935, 11.085, 6.384], [2.372, 7.059, 5.601], [5.793, 8.559, 10.247], [10.098, 1.084, 8.914], [10.407, 4.224, 6.283], [7.699, 5.933, 5.9], [0.232, 9.629, 1.188], [5.138, 7.79, 5.88], [7.023, 11.51, 10.704], [3.493, 8.233, 7.876], [6.408, 10.194, 1.246], [8.486, 4.014, 8.521], [3.573, 6.818, 10.869], [2.035, 4.905, 1.455], [5.489, 6.144, 8.248], [5.022, 2.521, 6.706], [6.305, 2.091, 0.825], [10.326, 8.116, 6.384], [0.059, 4.449, 3.694], [5.856, 8.514, 3.314], [3.418, 9.333, 0.667], [7.191, 2.853, 5.246], [4.43, 0.472, 2.129], [11.349, 1.151, 1.22], [1.337, 11.118, 7.465], [7.906, 7.586, 1.226], [1.496, 7.535, 2.663], [3.094, 5.507, 8.143], [10.79, 9.674, 8.595], [0.192, 1.935, 6.998], [6.46, 2.049, 9.085], [4.256, 0.236, 11.013], [9.885, 10.541, 11.268], [10.685, 10.603, 3.253], [0.235, 4.872, 10.633], [8.436, 5.701, 10.966], [10.236, 7.927, 3.452], [3.345, 3.988, 10.17], [8.042, 10.411, 8.518], [10.766, 6.08, 1.386], [7.782, 9.245, 5.915], [4.229, 0.702, 4.876]], "Ta": [[6.005, 1.389, 5.529], [10.378, 11.215, 1.435], [0.333, 0.696, 8.662], [3.139, 1.542, 3.428], [3.816, 6.611, 6.68], [9.229, 9.485, 7.081], [8.95, 5.906, 1.247], [0.192, 3.365, 5.222], [6.742, 0.188, 8.848], [0.202, 8.818, 3.128], [5.676, 0.293, 0.688], [4.329, 5.545, 9.769], [11.328, 9.478, 10.353]]}}, "structure_relaxed_by_dft": {"cubic_cell_side_angstrom": 11.462, "positions_angstrom": {"Ba": [[3.82, 9.293, 4.363], [8.413, 2.763, 2.797], [3.378, 1.7, 8.463]], "La": [[0.977, 8.261, 7.282], [8.295, 2.11, 10.47], [9.55, 6.397, 5.859], [6.115, 6.051, 4.255], [5.187, 7.476, 0.941], [3.656, 9.248, 9.694], [1.255, 6.864, 0.275], [2.22, 11.127, 0.808], [9.08, 1.962, 6.525], [0.571, 4.301, 8.018], [2.404, 5.372, 3.604], [4.389, 3.638, 1.11], [9.433, 5.603, 10.331], [6.598, 4.009, 7.442], [0.482, 3.342, 0.597], [7.852, 9.201, 10.794], [6.405, 7.882, 7.622], [0.396, 11.45, 5.218], [7.414, 10.054, 3.399]], "O": [[4.615, 5.585, 2.418], [6.889, 0.823, 6.63], [2.107, 11.078, 3.186], [5.48, 5.216, 11.018], [8.354, 5.939, 3.331], [0.849, 2.206, 9.504], [11.186, 6.327, 7.56], [9.503, 3.538, 0.284], [10.088, 7.991, 10.596], [10.317, 1.771, 4.473], [2.562, 2.08, 1.735], [1.223, 9.197, 4.815], [6.884, 0.751, 3.986], [0.865, 11.147, 10.196], [4.609, 2.635, 3.586], [8.694, 7.836, 7.969], [8.614, 0.335, 1.901], [1.402, 4.302, 5.669], [4.208, 5.059, 5.337], [1.262, 8.469, 9.805], [4.809, 10.886, 8.152], [1.676, 1.944, 4.478], [9.735, 11.232, 6.344], [2.193, 6.883, 5.587], [5.801, 8.335, 10.004], [9.679, 1.089, 8.807], [10.155, 4.082, 5.823], [7.343, 5.971, 6.351], [0.298, 9.41, 1.159], [4.995, 7.475, 5.822], [6.879, 11.432, 10.39], [3.372, 7.967, 7.776], [6.387, 10.023, 1.075], [8.576, 3.9, 8.826], [3.328, 6.779, 10.594], [2.128, 4.897, 1.247], [5.219, 5.76, 8.185], [4.875, 2.563, 6.63], [6.313, 1.984, 0.766], [10.474, 8.617, 6.066], [0.168, 4.055, 3.117], [5.948, 8.168, 3.125], [3.419, 9.088, 0.556], [7.052, 3.232, 5.141], [4.426, 0.247, 2.067], [11.383, 0.917, 1.294], [1.29, 11.135, 7.479], [8.989, 8.982, 1.852], [1.809, 7.546, 2.64], [2.768, 5.217, 8.099], [10.597, 9.897, 8.533], [0.056, 1.958, 6.976], [6.32, 2.027, 8.972], [4.128, 0.233, 10.816], [9.788, 10.656, 11.143], [10.704, 10.363, 3.37], [0.212, 5.064, 10.35], [7.828, 6.881, 0.57], [10.551, 7.482, 3.552], [3.449, 3.654, 10.28], [7.677, 10.16, 8.319], [10.49, 6.171, 1.144], [7.743, 9.122, 5.692], [4.195, 0.423, 4.883]], "Ta": [[5.688, 1.806, 5.071], [10.22, 10.975, 1.564], [0.088, 0.741, 8.593], [3.136, 1.254, 3.417], [3.608, 6.293, 6.637], [9.099, 9.522, 6.966], [9.101, 7.033, 1.99], [0.121, 3.262, 4.772], [6.451, 0.192, 8.383], [0.411, 8.726, 3.205], [5.602, 0.227, 0.542], [4.09, 5.331, 9.741], [11.171, 9.492, 10.262]]}}, "run_times": ["melt and quench on the learned potential PET-MAD-S 1.6 (with VASP's single points, to correct its pressure), 6 runs (97 to 102 atoms): 10,922 to 19,873 s each on 4 vCPUs (AMD EPYC).", "r²SCAN+rVV10 relaxation in VASP, 6 runs (97 to 102 atoms): 1,378 to 14,028 s each on 16 vCPUs (AMD EPYC).", "r²SCAN response to a field in VASP, 3 runs (97 to 102 atoms): 2,974 to 3,980 s each on 16 vCPUs (AMD EPYC).", "r²SCAN+rVV10 force constants in VASP, 3 runs (97 to 102 atoms): 1,301 to 1,485 s each on 16 vCPUs (AMD EPYC).", "r²SCAN+rVV10 elastic constants in VASP, 5 runs (97 to 102 atoms): 941 to 5,375 s each on 16 vCPUs (AMD EPYC).", "HSE06 levels in VASP, 3 runs (97 to 102 atoms): 363 to 513 s each on 16 vCPUs (AMD EPYC).", "r²SCAN optical spectrum in VASP, 3 runs (97 to 102 atoms): 952 to 1,289 s each on 16 vCPUs (AMD EPYC, Intel Xeon)."]}